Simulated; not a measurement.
{"formula": "Li3NiCoMnO6", "space_group": "C2", "property": "relaxed structure and ground state", "method": {"name": "LAK", "program": "VASP 6.6.1", "in_general": "The crystal is relaxed with density functional theory in VASP, a plane-wave PAW code, using LAK, a meta-GGA functional, with spin. DFT starts from a learned potential's guess (PET-MAD or PET-OMat) where that lies near the starting structure, and from the starting structure too where the guess goes far. A few collinear magnetic orders are tried wherever a moment survives, and the relaxation keeps the starting symmetry unless such an order lowers it. All this is at 0 K, for perfectly ordered crystals, without zero-point energy, spin–orbit coupling, a Hubbard U or long-range dispersion forces. VASP gives the energies, forces and stresses, and our own optimiser moves the atoms and the cell, with the stress corrected for the finite cutoff.", "caveats": ["The real crystal has Ni, Co and Mn mixed on one site. This is an ordered model of it."]}, "caution": "Some of these results are doubtful; see the notes after them.", "values": {"volume_Å3_per_atom": 8.6, "density_g_per_cm3": 4.65, "formation_energy_eV_per_atom": -1.957, "band_gap_eV": 1.65, "least_direct_gap_eV": 1.87, "magnetic_order": "ferrimagnetic", "net_spin_moment_μB_per_formula_unit": 1.0, "largest_atomic_spin_moment_μB": 2.64}, "structure": {"cell": {"a": 5.006, "b": 8.672, "c": 5.043, "beta": 109.39}, "sites": [["Li", "2a", 0, 0, 0], ["Li", "2a", 0, 0.336, 0], ["Li", "2a", 0, 0.6714, 0], ["Ni", "2b", 0, 0.1697, 0.5], ["Co", "2b", 0, 0.8363, 0.5], ["Mn", "2b", 0, 0.5029, 0.5], ["O", "4c", 0.222, 0.6677, 0.726], ["O", "4c", 0.2463, 0.4939, 0.2772], ["O", "4c", 0.2484, 0.347, 0.7237]], "relaxed_in": "LAK", "starting_structure": "a calculated one from the Materials Project", "before_relaxation": {"space_group": "C2", "cell": {"a": 5.041, "b": 8.854, "c": 5.12, "beta": 108.85}, "sites": [["Li", "2a", 0, 0, 0], ["Li", "2a", 0, 0.3322, 0], ["Li", "2a", 0, 0.6652, 0], ["Ni", "2b", 0, 0.1656, 0.5], ["Co", "2b", 0, 0.8304, 0.5], ["Mn", "2b", 0, 0.4996, 0.5], ["O", "4c", 0.2273, 0.658, 0.7309], ["O", "4c", 0.2406, 0.496, 0.2742], ["O", "4c", 0.2451, 0.3435, 0.7255]]}}, "notes_on_the_results": {"notes": ["Relaxed Li₃NiCoMnO₆: space group C2, 12 atoms in the primitive cell, 8.60 Å³ per atom, 4.65 g/cm³", "Neighbours: Li1, Li2 and Li3 have 6 O at 2.03 to 2.18 Å [LiO₆ octahedron, angles 83 to 98°]. Ni has 6 O (4 at 2.06 and 2 at 2.07 Å) [NiO₆ octahedron, angles 84 to 96°]. Co has 6 O (4 at 1.95 and 2 at 1.96 Å) [CoO₆ octahedron, angles 83 to 93°]. Mn has 6 O at 1.93 Å [MnO₆ octahedron, angles 84 to 92°]. O1, O2 and O3 have 1 Mn at 1.93 Å, 1 Co at 1.95 to 1.96 Å, 3 Li at 2.03 to 2.18 Å and 1 Ni at 2.06 to 2.07 Å. The shortest Li–Li distance is 2.85 Å, Ni–Mn 2.89 Å, Ni–Co 2.89 Å, Co–Mn 2.89 Å, Li–Co 2.89 Å, Li–Ni 2.90 Å and Li–Mn 2.90 Å.", "Formation energy: −1.957 eV per atom, from bcc Li (space group Im-3m), ferromagnetic fcc Ni (space group Fm-3m), ferromagnetic fcc Co (space group Fm-3m; LAK puts this form 66 meV per atom lower than hcp Co), antiferromagnetic δ-Mn (space group Im-3m, not its usual form) and O₂ molecules.", "Magnetism: undecided, since the lowest states are too close to rank with confidence. One has opposed spins and no net moment, and the results here are for another, which is ferrimagnetic, with a net moment of 1.00 μB per formula unit (μ₀M = 0.113 T). Spins are opposed in all of the Mn–Ni pairs at 2.89 Å. The moments within atomic spheres, whose radii are about 0.4 of each atom's shortest bond and so grow with it, are Ni −1.65, Mn 2.64, O1 −0.05, O2 −0.05, O3 −0.05 μB.", "No state is clearly lower than this one, of those found from 18 collinear starts. On the structure relaxed from parallel spins, rougher runs with fewer k-points give the states these energies in meV per Ni or Mn atom, by the share of pairs that are opposed: 2/3 of Mn–Ni at 2.88 Å, all at 5.04 Å and none of Ni–Ni at 5.04 Å, −8.6; all of Mn–Ni at 2.88 Å, none at 5.04 Å and all of Ni–Ni at 5.04 Å, −8.1; this order (all of Mn–Ni at 2.88 Å, all at 5.04 Å and none of Ni–Ni at 5.04 Å), −7.2; parallel, 0. With each relaxed and with the full k-points, this state lies 8.1 meV per Ni or Mn atom below parallel spins. The order that is lowest in the list has no final run to set against this one, so the pattern of the opposed spins is in doubt. The gap depends on the order: in LAK and on the same k-points, the other state, with opposed spins and no net moment, has a gap that is 0.32 eV wider. The list leaves out further states, from −7.2 up.", "Band gap (LAK): 1.65 eV, from the top of the valence bands at the zone-boundary point k = (0, 1, 0) in the minority spin to the bottom of the conduction bands at a point near k = (0.14, 0.99, 0.37) in the other. The least direct gap within one spin is 1.87 eV, at a point near k = (0.14, 0.99, 0.37). Here k is in the reciprocal axes of the conventional cell."], "on_the_method": {"caveats": ["The order that is lowest in the list has no final run to set against this one, so the pattern of the opposed spins is in doubt."]}}, "run_times": {"this_calculation": ["VASP, LAK single point, 45 runs (light settings): from 3.0 min (12 atoms, 36 k-points, spin-polarised) to 33 min (24 atoms, 18 k-points, spin-polarised) on 4 vCPUs, summing to 7.8 h.", "VASP, LAK single point, 11 runs (spin-polarised): from 4.3 min (24 atoms, 24 k-points, light settings) to 22 min (24 atoms, 96 k-points) on 16 vCPUs, summing to 1.9 h.", "The learned potential PET-OMat, finite-difference Hessian to precondition DFT's relaxation, 6 runs: from 8 s (12 atoms) to 13 s (24 atoms) on 4 vCPUs (AMD EPYC), summing to 66 s.", "VASP, LAK relaxation, 6 runs (spin-polarised): from 12 min (12 atoms, 60 k-points, 5 steps) to 35 min (24 atoms, 24 k-points, 5 steps) on 16 vCPUs, summing to 2.3 h.", "VASP, LAK single point with band energies (12 atoms, 192 k-points, bands at 225 k-points, spin-polarised): 20 min on 16 vCPUs (AMD EPYC).", "Together these used 104 vCPU-hours."]}}